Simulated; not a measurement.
{"material": "amorphous HfSiO₄", "defect": "Mo in place of Hf", "method": "These results are calculated by density functional theory, in the hybrid HSE06 unless a key names another functional. The film is modelled by 6 periodic cells, with no surface, which were chosen from 8 for a low energy, a wide gap and few dangling bonds. First the learned potential PET-MAD-S 1.6 quenched them from the melt at about 70 K/ps, with springs to keep hot anions from pairing. r²SCAN then aged each by keeping whichever of over 100 local disturbances lowered it, and r²SCAN+rVV10 relaxed it to zero stress. Plain r²SCAN then relaxed its atoms once more. Each site is a random Hf atom of a cell. The film only relaxes about the defect, and isn't melted or annealed with it, so an impurity that was there during growth may be bonded otherwise. Our plane-wave PAW DFT code relaxed each charge at fixed volume and spin, first in r²SCAN (500 eV) from distorted starts and from the neighbouring charges' structures, and then in HSE06 (450 eV) from the best of those, at Γ. Spin–orbit coupling and zero-point motion are left out. Charged cells have Kumagai and Oba's correction, and vertical levels that of Gake et al., both in our own code, with the film's dielectric constants from perturbation theory in r²SCAN, at Γ in one to three of its cells.", "known_error": "In our tests, mostly on vacancies, H and main-group guests in oxides and nitrides, a site's thermodynamic level in HSE06 moved by 0.05 eV in VASP at the same structures (root mean square), by 0.2 in a cell four times as large, and by 0.2 with 60% more starts, which moved a mean of six sites by 0.1. Most hardly moved, and a few by 1 eV or more. Those starts moved HSE06's vertical levels by 0.4 eV, and formation energies in both HSE06 and r²SCAN by 0.2, apart from two sites in Si₃N₄. Where we compared them, HSE06's gaps of such cells lay from about 1.5 eV under measured ones (SiO₂ and AlN) to about 1 over (Nb₂O₅), so whether a level near an edge is in a real film's gap isn't settled.", "check_against_measurements": "In HSE06, eleven vertical levels in amorphous oxides were 0.9 eV from measured absorption, photoemission and detrapping energies (root mean square), which misses our bar of 0.6, though an absorption also has the attraction that these leave out. The error in a change was 1.2 eV, against 2.1 for predicting none. HSE06's thermodynamic levels in two silicate glasses failed against redox potentials in melts: under 80% of pairs were in order, and changes were worse than predicting none. A melt compensates each charge and these cells don't, and the errors follow the defect's charge, by about 1 eV for each unit.", "definitions": "A level is the Fermi level at which two relaxed charges are equal in energy, whatever barrier lies between them. A vertical level keeps the atoms of its first charge, and has no attraction between electron and hole. Each method's edges are its own highest filled and lowest empty levels of the same cell with nothing added. They can be tail states, and they and the film's own traps can lie on the miscoordinated atoms that a fast quench leaves. U is the level at which a charge gains an electron less that at which it loses one. It is given only at sites where every carrier is on or beside the defect, and the spin on the Mo changes in both steps with no bond between anions made or broken, so its mean needn't be the difference of the mean levels. A carrier counts as spread if under about half of it lies in a sphere of 15 atoms' volume. So small a cell can't hold a shallow, hydrogen-like state. A state with no unpaired electron is spin-restricted. Each method has its own state of each charge, which is the lowest that it found, except that one with a spread carrier has to be 0.7 eV lower to count, and one with a carrier trapped elsewhere 0.5 eV. Charges that weren't tried can be lower, as the film itself can trap further carriers. A bond is any contact within 0.45 Å of the covalent radii's sum that no third atom bridges at over 80°. Formation energies have the Fermi level at the method's own valence edge, and exchange atoms with bcc Mo and hcp Hf. They leave out what the glass itself gained, where undoing the defect shows a gain. If the Mo held all the change, its formal valence would be the charge plus 4. An atom's spin or share is that in its Voronoi cell.", "charges_tried": ["+2", "+1", "0", "−1"], "site": "5 of 6", "place_angstrom": [6.43, 8.06, 6.2], "bonds_of_the_Hf_that_was_there_in_r2scan": "O at 1.92, O at 2.05, O at 2.06, O at 2.15, O at 2.16, O at 2.28 Å", "the_host_cells_atoms_by_number_of_bonds_in_r2scan": {"Hf": {"5": 5, "6": 9, "7": 4}, "O": {"2": 40, "3": 29, "4": 3}, "Si": {"4": 18}}, "structure_before_relaxing_made_from_the_r2scan_host": {"lattice_angstrom": [[11.917, 0.089, -0.048], [0.1, 10.959, -0.023], [-0.044, -0.022, 11.707]], "positions_angstrom": {"Hf1": [8.77, 1.28, 11.3], "Hf2": [3.52, 7.93, 1.06], "Hf3": [5.63, 10.28, 0.23], "Hf4": [7.26, 10.35, 9.0], "Hf5": [11.68, 1.98, 4.82], "Hf6": [3.83, 9.63, 4.35], "Hf7": [4.87, 8.41, 9.19], "Hf8": [7.52, 6.52, 8.94], "Hf9": [10.15, 3.34, 2.2], "Hf10": [7.11, 8.44, 2.9], "Hf11": [7.24, 3.29, 9.19], "Hf12": [11.33, 5.19, 5.19], "Hf13": [0.29, 3.2, 10.49], "Hf14": [1.76, 10.79, 9.39], "Hf15": [8.92, 8.49, 11.28], "Hf16": [0.06, 0.48, 0.44], "Hf17": [10.35, 4.05, 7.98], "O18": [3.36, 3.97, 8.41], "O19": [3.06, 6.53, 9.05], "O20": [10.43, 0.71, 10.25], "O21": [10.52, 1.32, 3.08], "O22": [12.01, 10.23, 8.63], "O23": [5.75, 6.94, 8.07], "O24": [9.33, 9.65, 9.22], "O25": [10.73, 4.71, 10.14], "O26": [1.11, 6.04, 4.98], "O27": [8.04, 8.33, 4.79], "O28": [8.25, 10.84, 2.82], "O29": [1.53, 7.56, 7.08], "O30": [10.36, 8.79, 5.96], "O31": [9.82, 6.41, 4.9], "O32": [5.85, 2.89, 10.71], "O33": [8.52, 4.91, 8.46], "O34": [10.9, 3.3, 6.06], "O35": [6.68, 6.6, 2.67], "O36": [0.69, 7.6, 9.62], "O37": [2.1, 0.93, 7.92], "O38": [6.04, 6.36, 5.38], "O39": [10.88, 8.17, 11.49], "O40": [10.05, 0.55, 7.5], "O41": [5.52, 9.01, 1.8], "O42": [1.62, 1.9, 5.44], "O43": [7.21, 8.32, 9.88], "O44": [6.12, 0.85, 1.35], "O45": [4.07, 4.96, 10.86], "O46": [11.17, 2.48, 0.46], "O47": [8.79, 6.39, 10.75], "O48": [5.72, 9.12, 4.58], "O49": [7.51, 0.25, 7.24], "O50": [1.34, 0.48, 1.91], "O51": [11.59, 3.72, 3.56], "O52": [8.39, 8.41, 1.4], "O53": [8.7, 1.75, 5.4], "O54": [8.72, 2.66, 7.79], "O55": [5.89, 9.38, 7.68], "O56": [8.45, 2.06, 1.49], "O57": [3.17, 10.62, 5.87], "O58": [5.26, 4.59, 3.55], "O59": [1.71, 7.49, 0.34], "O60": [3.64, 10.64, 0.53], "O61": [10.53, 9.63, 3.43], "O62": [11.61, 11.06, 5.31], "O63": [3.98, 2.03, 6.62], "O64": [7.8, 10.4, 11.31], "O65": [11.17, 5.58, 7.12], "O66": [5.84, 3.29, 7.88], "O67": [8.3, 7.44, 7.07], "O68": [1.64, 4.57, 10.28], "O69": [4.63, 8.21, 11.17], "O70": [11.74, 2.81, 8.69], "O71": [3.7, 0.37, 3.22], "O72": [0.91, 9.76, 11.18], "O73": [3.19, 7.84, 5.03], "O74": [5.96, 4.7, 0.99], "O75": [5.39, 10.35, 9.91], "O76": [4.39, 4.5, 6.05], "O77": [10.21, 10.81, 1.0], "O78": [7.63, 1.3, 9.68], "O79": [8.87, 3.71, 3.67], "O80": [2.84, 9.01, 8.9], "O81": [6.82, 2.05, 3.62], "O82": [2.78, 9.19, 2.49], "O83": [6.51, 5.19, 10.09], "O84": [8.66, 3.46, 10.85], "O85": [9.91, 4.9, 1.0], "O86": [6.94, 3.88, 5.46], "O87": [0.75, 8.63, 4.77], "O88": [1.23, 1.33, 10.74], "O89": [4.13, 6.35, 1.94], "Si90": [8.7, 1.27, 6.96], "Si91": [7.29, 1.24, 2.34], "Si92": [7.84, 2.89, 4.58], "Si93": [0.51, 8.15, 11.15], "Si94": [2.66, 1.13, 6.41], "Si95": [5.55, 4.38, 11.16], "Si96": [5.65, 4.84, 5.11], "Si97": [10.5, 10.73, 8.84], "Si98": [9.23, 7.66, 5.71], "Si99": [9.9, 10.86, 2.62], "Si100": [9.46, 4.92, 11.15], "Si101": [11.31, 9.56, 4.89], "Si102": [1.93, 7.63, 8.61], "Si103": [4.38, 3.44, 7.26], "Si104": [5.5, 5.56, 2.29], "Si105": [2.92, 10.8, 1.99], "Si106": [3.04, 4.97, 9.63], "Si107": [1.69, 7.47, 5.45], "Mo108": [6.43, 8.06, 6.2]}}, "gap_in_hse06_ev": 5.92, "gap_in_r2scan_ev": 4.71, "levels": [{"charges": "+2/+1", "above_valence_edge_in_hse06_ev": 2.58, "below_conduction_edge_in_hse06_ev": 3.34, "above_valence_edge_in_r2scan_ev": 1.96}, {"charges": "+1/0", "above_valence_edge_in_hse06_ev": 3.05, "below_conduction_edge_in_hse06_ev": 2.87, "above_valence_edge_in_r2scan_ev": 2.36}, {"charges": "0/−1", "above_valence_edge_in_hse06_ev": 3.56, "below_conduction_edge_in_hse06_ev": 2.36, "above_valence_edge_in_r2scan_ev": 2.88}], "vertical_levels": [{"from_charge": "+2", "to_charge": "+1", "above_valence_edge_in_hse06_ev": 4.07, "below_conduction_edge_in_hse06_ev": 1.85}, {"from_charge": "+1", "to_charge": "+2", "above_valence_edge_in_hse06_ev": 0.9, "below_conduction_edge_in_hse06_ev": 5.02}, {"from_charge": "+1", "to_charge": "0", "above_valence_edge_in_hse06_ev": 4.39, "below_conduction_edge_in_hse06_ev": 1.53}, {"from_charge": "0", "to_charge": "+1", "above_valence_edge_in_hse06_ev": 1.51, "below_conduction_edge_in_hse06_ev": 4.41}, {"from_charge": "0", "to_charge": "−1", "above_valence_edge_in_hse06_ev": 5.41, "below_conduction_edge_in_hse06_ev": 0.51}, {"from_charge": "−1", "to_charge": "0", "above_valence_edge_in_hse06_ev": 1.91, "below_conduction_edge_in_hse06_ev": 4.01}], "u_by_charge_in_hse06_ev": {"+1": 0.47, "0": 0.51}, "states_in_hse06": [{"charge": "+2", "unpaired_electrons": 0, "lowest_of_the_charges_tried_at_fermi_levels": "below 2.58 eV", "formation_energy_in_r2scan_ev": 1.71, "correction_included_in_hse06_ev": 0.24, "bonds_of_the_added_Mo": "O at 1.74, O at 1.76, O at 1.84, O at 1.88, O at 2.21, O at 2.25 Å", "unpaired_electrons_tried_in_either_method": [0], "starts": {"HSE06": 1, "r²SCAN": 8}, "largest_force_ev_per_angstrom": 0.022, "relaxed_positions_of_atoms_that_moved_over_0.15_angstrom": {"Hf3": [5.85, 10.18, 0.34], "Hf5": [11.51, 2.09, 4.87], "Hf6": [3.03, 9.4, 4.62], "Hf8": [7.38, 6.55, 8.97], "Hf9": [10.21, 3.27, 2.02], "Hf10": [7.63, 8.19, 2.89], "Hf12": [10.6, 5.21, 4.68], "Hf13": [0.22, 3.11, 10.24], "Hf14": [1.75, 10.74, 9.19], "Hf16": [0.18, 0.42, 0.34], "Hf17": [10.16, 4.24, 7.87], "O22": [11.99, 10.19, 8.47], "O25": [10.68, 4.73, 9.99], "O26": [0.35, 6.13, 4.81], "O27": [7.36, 8.8, 4.98], "O29": [1.42, 7.19, 7.04], "O31": [9.24, 6.79, 4.59], "O33": [8.35, 4.94, 8.47], "O34": [10.74, 3.65, 5.96], "O35": [6.87, 6.45, 2.66], "O37": [2.02, 1.21, 8.01], "O38": [6.11, 6.49, 5.49], "O39": [10.95, 8.22, 11.31], "O41": [6.18, 9.0, 1.86], "O42": [1.43, 2.02, 5.48], "O45": [3.94, 4.85, 10.93], "O46": [11.15, 2.4, 0.32], "O48": [4.81, 8.83, 5.47], "O49": [7.45, 0.41, 7.29], "O50": [1.5, 0.51, 1.76], "O52": [8.86, 8.24, 1.42], "O53": [8.78, 1.88, 5.42], "O55": [6.08, 9.35, 7.66], "O57": [2.67, 10.64, 6.07], "O58": [5.23, 4.75, 3.63], "O60": [3.84, 10.27, 0.81], "O62": [11.46, 11.13, 5.35], "O63": [3.87, 2.04, 6.48], "O65": [10.27, 6.03, 6.71], "O66": [5.87, 3.05, 7.84], "O67": [8.14, 7.5, 7.13], "O68": [1.56, 4.47, 10.11], "O70": [11.58, 2.95, 8.41], "O71": [3.54, 0.05, 3.52], "O72": [1.06, 9.72, 11.05], "O73": [2.8, 7.38, 4.81], "O76": [4.53, 4.54, 6.15], "O77": [10.37, 10.82, 1.02], "O79": [9.01, 3.87, 3.69], "O80": [2.85, 8.92, 8.71], "O81": [6.96, 2.15, 3.59], "O82": [2.51, 9.06, 2.53], "O86": [7.06, 4.04, 5.42], "O87": [0.78, 8.77, 5.0], "O88": [1.2, 1.28, 10.56], "O89": [4.27, 6.55, 1.97], "Si92": [7.92, 3.01, 4.55], "Si93": [0.58, 8.12, 11.02], "Si94": [2.47, 1.25, 6.45], "Si98": [9.43, 7.34, 6.13], "Si101": [11.22, 9.6, 5.01], "Si102": [1.96, 7.49, 8.5], "Si105": [2.93, 10.64, 2.12], "Si107": [1.34, 7.22, 5.4], "Mo108": [6.25, 8.18, 6.2]}}, {"charge": "+1", "unpaired_electrons": 1, "carriers": "on or beside the defect", "lowest_of_the_charges_tried_at_fermi_levels": "above 2.58 eV and below 3.05 eV", "formation_energy_in_r2scan_ev": 3.67, "correction_included_in_hse06_ev": 0.02, "bonds_of_the_added_Mo": "O at 1.79, O at 1.84, O at 1.85, O at 1.97, O at 2.13 Å", "atoms_with_most_spin": [{"atom": "Mo108", "spin": 0.79}], "other_minima": [{"uncorrected_energy_over_this_in_hse06_ev": 0.2, "unpaired_electrons": 1}], "unpaired_electrons_tried_in_either_method": [1], "starts": {"HSE06": 2, "r²SCAN": 11}, "largest_force_ev_per_angstrom": 0.019, "relaxed_positions_of_atoms_that_moved_over_0.15_angstrom": {"Hf5": [11.55, 1.95, 4.89], "Hf6": [3.7, 9.55, 4.36], "Hf8": [7.4, 6.52, 9.02], "Hf12": [11.04, 5.15, 4.83], "Hf17": [10.22, 4.18, 7.94], "O23": [5.57, 6.82, 8.39], "O26": [0.79, 6.05, 4.93], "O27": [7.95, 8.6, 4.81], "O29": [1.46, 7.39, 7.06], "O30": [10.35, 8.64, 6.11], "O31": [9.61, 6.51, 4.71], "O34": [10.91, 3.53, 6.04], "O38": [6.19, 6.52, 5.49], "O41": [5.6, 9.06, 1.68], "O42": [1.48, 1.75, 5.43], "O48": [5.58, 9.01, 4.53], "O55": [6.13, 9.19, 7.48], "O58": [5.29, 4.74, 3.69], "O60": [3.69, 10.78, 0.51], "O62": [11.37, 11.03, 5.38], "O63": [3.87, 2.18, 6.43], "O65": [10.52, 5.97, 6.91], "O66": [5.83, 3.11, 7.9], "O70": [11.63, 2.92, 8.55], "O73": [3.0, 7.74, 4.92], "O74": [5.89, 4.62, 1.1], "O76": [4.58, 4.65, 6.21], "O79": [9.05, 3.81, 3.73], "O81": [6.93, 2.17, 3.63], "O83": [6.52, 5.1, 10.22], "O86": [7.08, 4.03, 5.48], "Si92": [7.94, 3.01, 4.59], "Si96": [5.77, 4.98, 5.2], "Si98": [9.6, 7.19, 6.2], "Si101": [11.16, 9.5, 4.98], "Si107": [1.51, 7.42, 5.42], "Mo108": [6.65, 8.24, 5.99]}}, {"charge": "0", "unpaired_electrons": 2, "carriers": "on or beside the defect", "lowest_of_the_charges_tried_at_fermi_levels": "above 3.05 eV and below 3.56 eV", "formation_energy_in_r2scan_ev": 6.03, "bonds_of_the_added_Mo": "O at 1.86, O at 1.93, O at 1.97, O at 2.01, O at 2.21 Å", "atoms_with_most_spin": [{"atom": "Mo108", "spin": 1.56}], "other_minima": [{"uncorrected_energy_over_this_in_hse06_ev": 0.12, "unpaired_electrons": 2}], "unpaired_electrons_tried_in_either_method": [0, 2], "starts": {"HSE06": 2, "r²SCAN": 14}, "largest_force_ev_per_angstrom": 0.036, "relaxed_positions_of_atoms_that_moved_over_0.15_angstrom": {"O23": [5.65, 6.81, 8.28], "O38": [6.14, 6.44, 5.48], "O55": [5.98, 9.23, 7.6], "O76": [4.45, 4.63, 6.14], "Mo108": [6.49, 8.17, 6.08]}}, {"charge": "−1", "unpaired_electrons": 3, "carriers": "on or beside the defect", "lowest_of_the_charges_tried_at_fermi_levels": "above 3.56 eV", "formation_energy_in_r2scan_ev": 8.91, "correction_included_in_hse06_ev": 0.23, "bonds_of_the_added_Mo": "O at 2.04, O at 2.06, O at 2.11, O at 2.11, O at 2.17 Å", "atoms_with_most_spin": [{"atom": "Mo108", "spin": 2.47}], "other_minima": [{"uncorrected_energy_over_this_in_hse06_ev": 0.22, "unpaired_electrons": 3}], "unpaired_electrons_tried_in_either_method": [1, 3], "starts": {"HSE06": 2, "r²SCAN": 16}, "largest_force_ev_per_angstrom": 0.031, "relaxed_positions_of_atoms_that_moved_over_0.15_angstrom": {"Hf3": [5.93, 9.82, 0.49], "Hf6": [4.05, 9.66, 4.28], "Hf7": [4.8, 8.38, 9.39], "Hf10": [6.81, 7.88, 3.14], "Hf12": [11.49, 5.21, 5.31], "O18": [3.31, 4.16, 8.23], "O21": [10.7, 1.38, 3.06], "O23": [5.64, 6.85, 8.25], "O26": [1.22, 6.17, 5.05], "O27": [8.4, 8.12, 4.25], "O28": [8.45, 10.96, 2.96], "O29": [1.54, 7.68, 7.17], "O31": [9.87, 6.26, 5.19], "O32": [5.71, 2.78, 10.46], "O35": [6.6, 6.17, 2.23], "O37": [2.32, 0.92, 7.87], "O38": [6.14, 6.53, 4.82], "O41": [5.19, 8.81, 2.24], "O44": [6.26, 0.54, 1.45], "O45": [4.04, 4.94, 10.71], "O48": [5.9, 9.06, 4.73], "O49": [7.35, 0.32, 7.32], "O50": [1.47, 0.51, 1.8], "O52": [7.6, 8.53, 1.2], "O55": [5.79, 9.33, 7.89], "O57": [3.49, 10.79, 5.76], "O58": [5.07, 4.48, 3.5], "O60": [3.73, 10.22, 0.6], "O61": [10.73, 9.67, 3.4], "O63": [4.0, 2.32, 6.45], "O64": [7.95, 10.38, 11.26], "O65": [11.44, 5.46, 7.25], "O66": [5.87, 3.51, 7.81], "O67": [8.04, 7.48, 6.87], "O69": [4.75, 8.0, 11.36], "O73": [3.29, 7.98, 5.21], "O74": [5.57, 4.22, 0.93], "O75": [5.5, 10.18, 10.2], "O76": [4.54, 4.87, 6.04], "O80": [2.79, 9.08, 9.07], "O82": [2.65, 9.19, 2.65], "O86": [6.93, 4.01, 5.32], "O87": [0.79, 8.75, 4.94], "O89": [3.96, 6.18, 1.85], "Si94": [2.83, 1.22, 6.35], "Si95": [5.43, 4.23, 11.05], "Si96": [5.68, 4.98, 4.9], "Si98": [9.12, 7.64, 5.59], "Si99": [10.04, 10.91, 2.66], "Si102": [1.85, 7.73, 8.71], "Si103": [4.44, 3.7, 7.15], "Si104": [5.27, 5.28, 2.11], "Si107": [1.76, 7.6, 5.55], "Mo108": [6.02, 7.91, 6.41]}}]}